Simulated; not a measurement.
{"formula": "PrNbO4", "space_group": "C2/c", "property": "Bader charges", "method": {"name": "r²SCAN, with Bader's analysis of the density", "program": "our DFT code", "known_error": "In our tests on ten compounds of lanthanides with 4f in the core, our DFT code's charge on the lanthanide was 0.03 to 0.08 e higher than VASP's, and no other element's differed by more."}, "notes": ["Sites are numbered by element in the order of the structure's list, and are given only where an element's atoms differ by 0.05 e or more.", "A Bader charge is not an oxidation state: in a salt it's usually smaller, and in an alloy it also counts how the atoms share the space.", "Our own script averages the atoms' charges, and gives any maximum of the density on a bond between two like atoms of a non-metal or metalloid to those atoms.", "The remaining notes are on the crystal's structure and ground state.", "Pr is calculated as trivalent, with its 4f electrons held in the core, so their moment and levels are left out. Its PAW file is pslibrary's, regenerated with an added f projector that was set by agreement with VASP.", "Pr's filled 4f level can really lie above the anions' bands, and narrow the gap greatly.", "The gap in r²SCAN is usually too narrow, unless a real 4f level lies inside it."], "values": {"mean_charges_e": {"Pr": 2.31, "Nb": 2.77, "O": -1.27}, "charges_of_unlike_sites_e": {"O1": -1.25, "O2": -1.3}, "mean_basin_volumes_Å3": {"Pr": 16.3, "Nb": 10.0, "O": 14.0}}, "structure": {"cell": {"a": 7.382, "b": 11.471, "c": 5.237, "beta": 132.08}, "sites": [["Pr", "4e", 0, 0.1281, 0.25], ["Nb", "4e", 0, 0.6097, 0.25], ["O", "8f", 0.1516, 0.2932, 0.6595], ["O", "8f", 0.2419, 0.4658, 0.1787]], "relaxed_in": "r²SCAN", "starting_structure": "a calculated one from the Materials Project"}, "ground_state": {"method": "r²SCAN", "program": "our DFT code", "energy_above_hull_meV_per_atom": 0, "magnetic_order_without_4f_moments": "none"}, "run_times": {"this_property": ["Our DFT code, r²SCAN single point with Bader charges (12 atoms, 245 k-points): 26 s on 4 vCPUs (AMD EPYC)."]}}